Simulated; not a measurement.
{"formula": "CaHf(AsO4)2", "space_group": "C2/m", "property": "spin–orbit splittings at the band edges", "method": {"name": "r²SCAN with spin–orbit coupling", "program": "dft", "known_error": "In our tests on 11 semiconductors with no atom heavier than tellurium, r²SCAN's split-off energies were typically 5% under the measured ones (in Carrier and Wei, arXiv:cond-mat/0403409), while its gaps are usually too narrow, and its spin splittings have had only one test against measurement (Sakano et al., arXiv:1205.3005)."}, "notes": ["The bands, and so the gap, were made self-consistent with spin–orbit coupling, with no atom moved.", "The crystal has an inversion, which with time reversal keeps every level twofold, so no band's spins are split.", "Coordinates of k are in the reciprocal axes of the conventional cell.", "The remaining notes are on the crystal's structure and ground state.", "The gap in r²SCAN is typically 20 to 30% too narrow, by our tests."], "structure": {"cell": {"a": 8.372, "b": 5.594, "c": 7.188, "beta": 89.81}, "sites": [["Ca", "2a", 0, 0, 0], ["Hf", "2c", 0, 0, 0.5], ["As", "4i", 0.3594, 0, 0.2626], ["O", "4i", 0.2386, 0, 0.4499], ["O", "4i", 0.2726, 0, 0.058], ["O", "8j", 0.0242, 0.2499, 0.7165]], "relaxed_in": "r²SCAN", "starting_structure": "a calculated one, made by putting other elements into a structure from the Materials Project or the Crystallography Open Database and relaxing it with the learned potential PET-OMat"}, "values": {"r²SCAN_gap_without_the_coupling_eV": 4.17, "r²SCAN_gap_with_the_coupling_eV": 4.17, "valence_top_at": "Γ", "conduction_bottom_at": "zone-boundary point k = (1, 0, 0)", "valence_spin_splitting_meV": 0, "valence_spin_splitting_coefficient_α_eV_Å": 0, "conduction_spin_splitting_meV": 0, "conduction_spin_splitting_coefficient_α_eV_Å": 0}, "ground_state": {"method": "r²SCAN", "program": "dft", "energy_above_hull_meV_per_atom": 30, "magnetic_order": "none"}, "notes_on_the_results": {"notes": ["Without the coupling, neither edge is a threefold level that lies clear of the other bands, so no split-off energy is given."]}, "run_times": {"this_property": ["r²SCAN+SOC single point with band energies (12 atoms, 48 k-points, with a search for the band edges over many further k-points): 12 s on 16 vCPUs (AMD EPYC)."]}}